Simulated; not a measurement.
{"material": "TiIrGe", "space_group": "Pnma (62)", "method": "Plane-wave PAW DFT in our DFT code, on a perfect, fully ordered crystal, which may really be disordered, or stable only at another pressure or temperature. The main method, r²SCAN, relaxed it at 0 K within its space group, and searched its primitive cell for a lower electronic or magnetic state. Its Fermi surface is in r²SCAN, PBEsol, LAK (the meta-GGA of Lebeda, Aschebrock and Kümmel), HSE06 and r²SCAN with spin–orbit coupling, all from that structure and any moments, with no further search. Spin–orbit coupling is left out unless it's named. The interpolated bands were cut into sheets at a row of energies, for a thermal mean at 295 K, and Chambers's formula was summed over the electrons' semiclassical orbits on them, without magnetic breakdown. Except in any section on phonons, the scattering isn't calculated. Every state is assumed to have either the same mean free path λ or the same relaxation time, whose size then cancels from the weak-field Hall coefficient.", "definitions": "The Hall tensor R is that of E = (R B) × J, and is negative for electrons. Its mean is a third of its trace. The Hall density is 1/|eR|, from that mean, and counts the carriers only for a single round pocket. ρλ is the resistivity times an equal path, and its mean is that of the mean conductivity. The Hall mobility is the size of the mean R over the mean resistivity, so in an anisotropic metal it mixes directions. It's left out where the anisotropy is extreme, or puts it above the mobility for every choice of axes. The ballistic conductance is per area of the named plane. x lies along a, y in the plane of a and b, and z at right angles to both.", "tests": "Our tests, as shares of a Hall tensor's largest component (or of 0.5e-10 m³/C, if that is more), for assumed scattering: in the main method, finer meshes and sheets moved about 4,000 metals' tensors at 0 K by a median 0.3%, about one in 100 by over 10%, and the worst by 56%. Our own sum over the triangles stands in for the orbits where the usual sheets failed, where ρλ differs over tenfold between directions, or where the tensors at 0 and 295 K lie very far apart. In PBEsol, VASP with BoltzTraP2 repeated 131 cells of up to 8 atoms within a median 2.5% for equal paths and 5% for equal times, though a tenth were over about 20% off, and the worst 73%. The finer settings moved the mean transverse magnetoresistance at 100 T nm by a median 0.3% of itself and up to 20%, where it's over 0.001%. HSE06's k-mesh is twice as coarse as the others', and neither it nor the phonons' meshes were tested.", "lab_check": "Our Hall coefficients missed their lab check, which was fixed beforehand for equal paths. In 15 nonmagnetic compounds at room temperature, two of them silicides and none an aluminide, the main method's differed from the measured ones by a median 59%, with one sign wrong, and 5 of 14 elements' signs were wrong too. For equal times the compounds' differed by 57%, with no sign wrong. With the phonons' own scattering they differed by 39%, with no sign wrong, in the 14 that gave a value. Most of the measurements are of films or were read off figures, and three doubtful ones were left out. Other studies of three of our worst misses, which we looked for only afterwards, differ from those used by up to tenfold and lie nearer to ours, so these figures may overstate our errors up to twofold.", "series": ["Crystals in Pnma with 4 Ge, 4 Ir and 4 X in the primitive cell: Hall coefficients", "Crystals in Pnma with 4 Ge, 4 Ti and 4 X in the primitive cell: Hall coefficients"], "doubts": ["Some of these results are doubtful; see the notes after them."], "with_the_phonons'_scattering": "Its phonons weren't calculated, so its stability is unchecked too.", "Hall_coefficient_at_295_K_for_assumed_scattering_1e-10_m3_C": {"r²SCAN": {"equal_mean_free_paths": {"field along a": -1.39, "field along b": 0.54, "field along c": -0.66, "mean": -0.503}, "equal_relaxation_times": {"field along a": -0.988, "field along b": 1.29, "field along c": -0.704, "mean": -0.132}}, "PBEsol": {"equal_mean_free_paths": {"field along a": -1.39, "field along b": 0.31, "field along c": -0.731, "mean": -0.604}, "equal_relaxation_times": {"field along a": -1.01, "field along b": 1.37, "field along c": -0.498, "mean": -0.044}}, "LAK": {"equal_mean_free_paths": {"field along a": -1.47, "field along b": 0.613, "field along c": -0.677, "mean": -0.512}, "equal_relaxation_times": {"field along a": -1.16, "field along b": 1.12, "field along c": -0.881, "mean": -0.306}}, "HSE06": {"equal_mean_free_paths": {"field along a": -1.34, "field along b": 1.06, "field along c": -0.769, "mean": -0.349}, "equal_relaxation_times": {"field along a": -0.879, "field along b": 1.05, "field along c": -1.19, "mean": -0.342}}, "r²SCAN with spin–orbit coupling": {"equal_mean_free_paths": {"field along a": -1.49, "field along b": 0.042, "field along c": -2.27, "mean": -1.24}, "equal_relaxation_times": {"field along a": -1.09, "field along b": 0.393, "field along c": -1.27, "mean": -0.657}}}, "its_mean_for_equal_paths": {"sign": "All 5 methods with a value have it negative, though they share that assumption.", "range_across_methods_1e-10_m3_C": 0.891, "as_percent_of_their_mean_size": 140.0}, "from_that_mean": {"r²SCAN": {"sign": "as of electrons", "Hall_density_1e22_per_cm3": 12.4, "Hall_density_per_atom": 1.89, "Hall_mobility_for_each_nm_of_path_cm2_V_s": 0.296}, "PBEsol": {"sign": "as of electrons", "Hall_density_1e22_per_cm3": 10.3, "Hall_density_per_atom": 1.57, "Hall_mobility_for_each_nm_of_path_cm2_V_s": 0.354}, "LAK": {"sign": "as of electrons", "Hall_density_1e22_per_cm3": 12.2, "Hall_density_per_atom": 1.86, "Hall_mobility_for_each_nm_of_path_cm2_V_s": 0.299}, "HSE06": {"sign": "as of electrons", "Hall_density_1e22_per_cm3": 17.9, "Hall_density_per_atom": 2.72, "Hall_mobility_for_each_nm_of_path_cm2_V_s": 0.205}, "r²SCAN with spin–orbit coupling": {"sign": "as of electrons", "Hall_density_1e22_per_cm3": 5.04, "Hall_density_per_atom": 0.768, "Hall_mobility_for_each_nm_of_path_cm2_V_s": 0.676}}, "by_band_in_r²SCAN_for_equal_paths": {"about": "The bands near the Fermi level, upwards in energy, but for those with next to no part. Two that a screw axis sticks together on a face of the zone count as one.", "bands": [{"percent_of_the_conductivity": 49.0, "part_of_the_mean_Hall_coefficient_1e-10_m3_C": 2.97}, {"percent_of_the_conductivity": 51.0, "part_of_the_mean_Hall_coefficient_1e-10_m3_C": -3.47}]}, "magnetoresistance": {"about": "The rise of the resistivity in a field, in % and to no finer than 0.001, for equal paths. It depends only on the field times the path. A mean is over fields and currents along x, y and z. These values have no lab check.", "transverse_mean": {"r²SCAN": {"100 T nm": 0.96, "1000 T nm": 34.0}, "PBEsol": {"100 T nm": 0.98, "1000 T nm": 35.0}, "LAK": {"100 T nm": 0.96, "1000 T nm": 35.0}, "HSE06": {"100 T nm": 0.87, "1000 T nm": 32.0}, "r²SCAN with spin–orbit coupling": {"100 T nm": 1.4, "1000 T nm": 45.0}}, "longitudinal_mean": {"r²SCAN": {"100 T nm": 0.67, "1000 T nm": 18.0}, "PBEsol": {"100 T nm": 0.68, "1000 T nm": 18.0}, "LAK": {"100 T nm": 0.67, "1000 T nm": 19.0}, "HSE06": {"100 T nm": 0.65, "1000 T nm": 18.0}, "r²SCAN with spin–orbit coupling": {"100 T nm": 0.51, "1000 T nm": 14.0}}, "in_r²SCAN_at_100_T_nm": {"field along x": {"current along x": 0.96, "current along y": 1.3, "current along z": 0.82}, "field along y": {"current along x": 1.2, "current along y": 0.77, "current along z": 0.56}, "field along z": {"current along x": 1.1, "current along y": 0.72, "current along z": 0.29}}}, "Fermi_surface": {"r²SCAN": {"rho_lambda_1e-16_ohm_m2": {"along a": 22.6, "along b": 18.8, "along c": 12.6, "mean": 17.0}, "mean_speed_1e5_m_s": 2.38, "ballistic_conductance_1e15_S_m2": {"(001)": 0.512, "(100)": 0.377, "(010)": 0.415, "(110)": 0.392, "(101)": 0.451, "(011)": 0.454, "(111)": 0.422}}, "PBEsol": {"rho_lambda_1e-16_ohm_m2": {"along a": 21.9, "along b": 19.8, "along c": 12.5, "mean": 17.0}, "mean_speed_1e5_m_s": 2.24, "ballistic_conductance_1e15_S_m2": {"(001)": 0.517, "(100)": 0.387, "(010)": 0.401, "(110)": 0.385, "(101)": 0.455, "(011)": 0.446, "(111)": 0.416}}, "LAK": {"rho_lambda_1e-16_ohm_m2": {"along a": 23.0, "along b": 18.9, "along c": 12.7, "mean": 17.1}, "mean_speed_1e5_m_s": 2.41, "ballistic_conductance_1e15_S_m2": {"(001)": 0.508, "(100)": 0.373, "(010)": 0.413, "(110)": 0.388, "(101)": 0.449, "(011)": 0.45, "(111)": 0.419}}, "HSE06": {"rho_lambda_1e-16_ohm_m2": {"along a": 24.5, "along b": 18.0, "along c": 12.5, "mean": 17.0}, "mean_speed_1e5_m_s": 3.0, "ballistic_conductance_1e15_S_m2": {"(001)": 0.51, "(100)": 0.358, "(010)": 0.423, "(110)": 0.395, "(101)": 0.447, "(011)": 0.464, "(111)": 0.427}}, "r²SCAN with spin–orbit coupling": {"rho_lambda_1e-16_ohm_m2": {"along a": 24.7, "along b": 20.3, "along c": 13.5, "mean": 18.3}, "mean_speed_1e5_m_s": 2.21, "ballistic_conductance_1e15_S_m2": {"(001)": 0.476, "(100)": 0.341, "(010)": 0.383, "(110)": 0.361, "(101)": 0.42, "(011)": 0.422, "(111)": 0.394}}}, "at_0_K": {"Hall_coefficient_1e-10_m3_C": {"r²SCAN": {"equal_mean_free_paths": {"field along a": -1.41, "field along b": 0.677, "field along c": -0.622, "mean": -0.453}, "equal_relaxation_times": {"field along a": -1.08, "field along b": 1.42, "field along c": -0.688, "mean": -0.118}}}, "largest_change_of_a_component_with_finer_meshes_and_sheets_in_r²SCAN": {"equal_mean_free_paths": {"1e-10_m3_C": 0.002, "percent_of_the_largest_component": 0.1}, "equal_relaxation_times": {"1e-10_m3_C": 0.003, "percent_of_the_largest_component": 0.2}}}, "copper_calculated_likewise": {"Hall_coefficient_at_295_K_1e-10_m3_C": {"with_the_phonons'_scattering": {"r²SCAN": -0.399, "PBEsol": -0.389, "RPBE": -0.477}, "equal_mean_free_paths": {"r²SCAN": -0.357, "PBEsol": -0.358, "LAK": -0.35, "HSE06": -0.375}, "equal_relaxation_times": {"r²SCAN": -0.452, "PBEsol": -0.453, "LAK": -0.444, "HSE06": -0.472}}, "transverse_magnetoresistance_at_100_T_nm_percent": {"r²SCAN": 0.027, "PBEsol": 0.027, "LAK": 0.027, "HSE06": 0.028}}, "structure_in_r²SCAN": {"conventional_cell": {"lengths_A": [6.2923, 3.944, 7.3645], "angles_deg": [90.0, 90.0, 90.0]}, "primitive_vectors_A": [[6.2923, 0.0, 0.0], [0.0, 3.944, 0.0], [0.0, 0.0, 7.3645]], "fractional_sites": [["Ti", 0.0272, 0.25, 0.188], ["Ti", 0.4728, 0.75, 0.688], ["Ti", 0.9728, 0.75, 0.812], ["Ti", 0.5272, 0.25, 0.312], ["Ir", 0.1536, 0.25, 0.5611], ["Ir", 0.3464, 0.75, 0.0611], ["Ir", 0.8464, 0.75, 0.4389], ["Ir", 0.6536, 0.25, 0.9389], ["Ge", 0.2597, 0.25, 0.8791], ["Ge", 0.2403, 0.75, 0.3791], ["Ge", 0.7403, 0.75, 0.1209], ["Ge", 0.7597, 0.25, 0.6209]]}, "notes_on_the_results": {"doubts": ["In HSE06 the program warned of a possible lower state, with a gap or unpaired spins, though true metals can get that warning too. None was searched for.", "In r²SCAN its bands' parts of the mean Hall coefficient for equal paths nearly cancel, so unequal scattering could change even its sign."]}, "run_times": ["r²SCAN relaxation of the crystal, with a search for lower electronic states, in our DFT code (12 atoms): 190 s on 32 vCPUs (AMD EPYC).", "r²SCAN Fermi sheets at 295 K, with their orbits in a magnetic field, in our DFT code (12 atoms): 410 s on 16 vCPUs (Intel Xeon).", "r²SCAN Fermi sheets at 0 K, with their orbits in a magnetic field, in our DFT code, 2 runs (12 atoms): 48 to 56 s each on 16 vCPUs (AMD EPYC 9755, AMD EPYC 9R45).", "PBEsol Fermi sheets at 295 K, with their orbits in a magnetic field, in our DFT code (12 atoms): 96 s on 16 vCPUs (AMD EPYC).", "LAK Fermi sheets at 295 K, with their orbits in a magnetic field, in our DFT code (12 atoms): 73 s on 16 vCPUs (AMD EPYC 9R45).", "HSE06 Fermi sheets at 295 K, with their orbits in a magnetic field, in our DFT code (12 atoms): 159 s on 16 vCPUs (AMD EPYC).", "r²SCAN with spin–orbit coupling Fermi sheets at 295 K, with their orbits in a magnetic field, in our DFT code (12 atoms): 449 s on 16 vCPUs (Intel Xeon)."]}